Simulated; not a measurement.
{"material": "amorphous SiO₂/largely crystalline HfO₂ with an oxide layer of 50% Ce and 50% Li", "family": "dipole layers between amorphous silica and largely crystalline hafnia", "design": {"dopant": "Li", "codopant": "Ce", "share": 50}, "added_cations_1e14_per_cm2": {"Ce": 3.63, "Li": 3.63}, "method": "Learned potentials made this structure. NEP89 quenched the two films, and PET-MAD relaxed them, and then, with every mass set to 25 u, melted the middle of the stack at 5000 K, held it at 3200 K for 4.5 ps, cooled it to 1400 K in 9 ps and then to 100 K, and relaxed it. r²SCAN at 500 eV (PAW, Γ point, dipole correction) then relaxed it for up to 12 steps, towards 0.12 eV/Å. Atoms tagged 0 stayed where the potentials put them, and those tagged 2 moved as one body. The undoped stacks' and crystalline oxides' values were calculated beforehand in the DFT code, with the same PAW files. A threshold shift is the vacuum step of a blank, which is the same stack with a layer of HfO₂, less this stack's.", "check_against_measurements": "This method missed its check: for six elements, differences between mean shifts were 0.32 V off, where 0.25 was allowed and predicting no change gives 0.44. That supports a large change's direction, and not its size. The other quantities are unchecked. No measured shift was compared for Ce. No measured shift was compared for Li.", "limits": "There is no silicon channel, gate metal or fixed charge, and the layer was put at the interface by hand. The potentials have no explicit long-range electrostatics. PET-MAD's energies favour large dipoles more than r²SCAN's do, so it probably exaggerates differences between layers. The slab's free faces can set its gap. The melt's height is fixed by an assumed volume for each oxide, which the added thickness mostly repeats.", "note": "This is one small glass. Its step scatters from glass to glass by 0.6 to 1.2 V, depending on the layer, so only the mean of many is a prediction. A state's shares are as the DFT code divides it among the atoms, and another division would give other shares.", "zero_of_the_shifts": "The blank only adds HfO₂ to HfO₂, which should shift nothing, yet its vacuum step lies 0.26 ± 0.05 V from that of the stack with no layer, for an unknown cause. So the zero of these shifts is unsure by about that much, and those from the blank were mostly more negative than the measured ones.", "threshold_shift_of_all_cells_V": {"mean": -0.729, "standard_error": 0.064, "cells": 121, "mean_from_the_stack_with_no_layer": -0.467}, "r2SCAN": {"vacuum_step_hafnia_less_silica_eV": -1.648, "slab_gap_eV": 1.686, "highest_filled_state_shares": {"O": 0.92, "Si": 0.0, "Hf": 0.03, "Li": 0.01, "Ce": 0.04}, "lowest_empty_state_shares": {"O": 0.03, "Si": 0.0, "Hf": 0.0, "Li": 0.0, "Ce": 0.97}, "threshold_shift_V": 0.358, "largest_force_left_eV_per_angstrom": 0.08, "dopants": {"Ce": {"effective_coordination_number": 4.65, "oxygen_bond_angstrom": 2.209, "share_of_its_oxygens_on_Si": 0.42, "share_of_its_oxygens_on_Hf": 0.53}, "Li": {"effective_coordination_number": 3.32, "oxygen_bond_angstrom": 1.917, "share_of_its_oxygens_on_Si": 0.33, "share_of_its_oxygens_on_Hf": 0.67}}, "Si_O_Si_bridges": 43, "oxygens_on_one_Si": 10, "O_O_bonds": 0}, "structure_from_the_learned_potentials": {"cell_angstrom": [10.5, 10.5, 28.0], "elements": "O Si O Si O O O Si Si Si Si O O O O O O O Si O O O O O O O O Si Si O O O Si Si Si Si O O O O O Si O Si Si O O Si O O O Si Si Si O O Si O O O O O O O O O O Si Si O O Si O O O Hf Hf O O O O Hf Hf O O Hf O O O Hf Hf O Hf O O O O O O Hf Hf Hf O Hf Hf O O O O O O O O O Hf Hf Hf O O O O Hf Hf O O O Hf O O Hf O Hf Hf O Hf O O O O Hf O O O O O O O Li Li O O Ce Li Ce O Ce O O Li O O Ce", "tags": "000111001000100001110011001000101100001100001110000111111100111110111110122111221122221221111121112222111211111111122221222222111121212122122222111111111111111111", "positions_angstrom": [[5.39, 8.342, 5.76], [2.246, 3.444, 5.844], [2.34, 6.485, 7.828], [0.719, 8.646, 11.255], [9.051, 5.46, 10.452], [6.66, 8.932, 12.233], [1.194, 2.421, 5.127], [0.856, 8.887, 6.343], [7.805, 4.567, 9.966], [4.861, 2.137, 6.459], [2.404, 6.354, 6.199], [0.125, 1.775, 7.452], [1.228, 9.781, 12.229], [1.341, 10.381, 5.905], [5.27, 7.155, 8.076], [6.27, 3.005, 6.471], [5.158, 4.375, 8.319], [3.326, 3.403, 10.16], [2.496, 2.158, 10.906], [5.212, 6.563, 12.396], [3.773, 2.955, 5.552], [7.704, 4.504, 8.354], [8.526, 10.235, 13.291], [10.467, 5.092, 13.708], [3.962, 6.274, 5.83], [1.108, 8.76, 7.94], [1.96, 8.062, 10.297], [6.443, 4.4, 7.323], [5.823, 9.786, 6.374], [7.312, 9.922, 5.785], [7.987, 0.007, 10.552], [1.628, 7.661, 5.604], [6.379, 5.42, 12.222], [6.578, 2.613, 11.443], [0.986, 2.712, 8.432], [5.941, 8.342, 8.932], [6.418, 5.698, 6.331], [5.719, 9.681, 8.003], [9.978, 9.013, 10.193], [4.102, 8.798, 12.858], [4.353, 1.982, 8.01], [0.433, 1.247, 5.948], [5.031, 0.62, 5.9], [8.786, 10.09, 6.338], [7.46, 10.332, 12.079], [5.116, 8.326, 10.319], [3.483, 0.927, 11.236], [1.553, 7.498, 8.842], [9.752, 8.802, 6.075], [9.444, 0.815, 5.486], [1.853, 4.984, 5.509], [0.882, 5.942, 12.664], [0.084, 5.234, 9.963], [5.232, 8.177, 11.935], [0.112, 7.348, 12.132], [2.299, 6.263, 13.302], [8.556, 0.556, 14.706], [5.686, 2.47, 10.138], [0.121, 3.906, 9.079], [8.699, 10.322, 7.953], [7.566, 8.283, 9.215], [6.511, 5.327, 10.584], [7.689, 5.914, 12.926], [0.262, 6.56, 9.098], [1.457, 1.802, 9.686], [2.088, 3.343, 7.443], [1.036, 5.111, 11.248], [8.636, 9.536, 9.414], [4.567, 3.104, 9.164], [7.976, 3.174, 10.814], [6.675, 1.255, 12.3], [5.295, 6.881, 6.474], [4.407, 1.543, 14.092], [7.792, 0.734, 22.869], [7.464, 9.484, 21.056], [4.832, 5.987, 18.684], [7.283, 0.799, 17.244], [1.95, 4.252, 15.512], [10.233, 0.739, 22.818], [4.935, 9.49, 20.86], [8.737, 0.474, 18.7], [2.218, 4.207, 17.53], [1.102, 4.234, 21.345], [2.541, 4.233, 22.871], [4.982, 7.739, 22.818], [8.938, 5.984, 22.445], [9.012, 5.792, 16.63], [7.792, 4.234, 22.873], [2.215, 2.484, 21.057], [9.932, 2.499, 18.707], [7.604, 4.321, 17.121], [5.9, 2.593, 16.953], [5.742, 2.873, 14.796], [5.877, 0.813, 19.077], [2.542, 0.733, 22.871], [7.432, 3.978, 15.18], [0.812, 9.405, 17.217], [6.042, 7.502, 15.094], [7.464, 2.485, 21.058], [3.686, 5.983, 22.446], [3.687, 9.482, 22.445], [6.352, 4.236, 21.346], [1.075, 6.113, 17.244], [10.117, 6.039, 18.584], [10.033, 9.427, 18.76], [2.214, 9.484, 21.056], [6.192, 4.201, 19.17], [6.147, 7.684, 19.316], [1.82, 2.437, 12.373], [0.886, 4.223, 19.146], [6.314, 9.467, 17.252], [8.891, 4.422, 18.833], [3.211, 2.285, 17.643], [3.707, 7.708, 18.879], [4.865, 2.669, 18.738], [1.101, 0.734, 21.345], [8.938, 2.485, 22.446], [10.233, 4.239, 22.815], [10.187, 2.491, 20.861], [8.877, 7.738, 18.464], [7.793, 7.734, 22.87], [1.102, 7.734, 21.343], [8.937, 9.484, 22.445], [2.542, 7.733, 22.869], [10.186, 9.493, 20.859], [10.185, 5.993, 20.86], [4.993, 9.344, 18.751], [0.872, 7.747, 19.246], [8.484, 2.47, 17.307], [2.27, 7.854, 17.469], [2.214, 5.983, 21.056], [1.892, 0.745, 17.185], [6.351, 7.734, 21.345], [0.702, 2.556, 17.135], [6.351, 0.734, 21.344], [6.444, 6.012, 17.415], [7.464, 5.983, 21.059], [10.233, 7.739, 22.816], [3.346, 9.958, 17.786], [3.687, 2.483, 22.447], [4.937, 2.49, 20.862], [4.982, 4.238, 22.818], [4.983, 0.736, 22.817], [4.935, 5.993, 20.861], [9.643, 1.726, 14.538], [3.661, 4.323, 19.016], [1.883, 0.924, 15.196], [7.511, 6.499, 19.115], [0.256, 5.688, 15.558], [2.855, 8.075, 15.613], [6.054, 3.759, 12.566], [0.946, 2.826, 14.416], [8.752, 6.891, 11.803], [3.894, 6.455, 14.729], [7.099, 1.188, 15.137], [3.047, 0.201, 13.214], [8.657, 10.055, 16.019], [4.693, 4.538, 14.842], [8.605, 4.829, 14.029], [3.548, 5.917, 17.078], [0.816, 0.779, 19.137], [7.521, 7.739, 16.254]]}, "structure_after_r2SCAN": {"cell_angstrom": [10.5, 10.5, 28.0], "elements": "O Si O Si O O O Si Si Si Si O O O O O O O Si O O O O O O O O Si Si O O O Si Si Si Si O O O O O Si O Si Si O O Si O O O Si Si Si O O Si O O O O O O O O O O Si Si O O Si O O O Hf Hf O O O O Hf Hf O O Hf O O O Hf Hf O Hf O O O O O O Hf Hf Hf O Hf Hf O O O O O O O O O Hf Hf Hf O O O O Hf Hf O O O Hf O O Hf O Hf Hf O Hf O O O O Hf O O O O O O O Li Li O O Ce Li Ce O Ce O O Li O O Ce", "tags": "000111001000100001110011001000101100001100001110000111111100111110111110122111221122221221111121112222111211111111122221222222111121212122122222111111111111111111", "positions_angstrom": [[5.39, 8.342, 5.76], [2.246, 3.444, 5.844], [2.34, 6.485, 7.828], [0.701, 8.784, 11.193], [9.033, 5.513, 10.405], [6.616, 9.049, 12.185], [1.194, 2.421, 5.127], [0.856, 8.887, 6.343], [7.777, 4.628, 9.954], [4.861, 2.137, 6.459], [2.404, 6.354, 6.199], [0.125, 1.775, 7.452], [1.194, 9.916, 12.174], [1.341, 10.381, 5.905], [5.27, 7.155, 8.076], [6.27, 3.005, 6.471], [5.158, 4.375, 8.319], [3.301, 3.441, 10.121], [2.488, 2.2, 10.886], [5.129, 6.684, 12.306], [3.773, 2.955, 5.552], [7.704, 4.504, 8.354], [8.408, 10.412, 13.354], [10.35, 5.334, 13.583], [3.962, 6.274, 5.83], [1.108, 8.76, 7.94], [1.931, 8.096, 10.292], [6.443, 4.4, 7.323], [5.823, 9.786, 6.374], [7.312, 9.922, 5.785], [7.983, 0.091, 10.562], [1.628, 7.661, 5.604], [6.31, 5.568, 12.12], [6.522, 2.711, 11.431], [0.986, 2.712, 8.432], [5.941, 8.342, 8.932], [6.418, 5.698, 6.331], [5.719, 9.681, 8.003], [9.987, 9.134, 10.122], [4.057, 8.911, 12.814], [4.353, 1.982, 8.01], [0.433, 1.247, 5.948], [5.031, 0.62, 5.9], [8.786, 10.09, 6.338], [7.406, 10.453, 12.073], [5.062, 8.406, 10.277], [3.477, 1.006, 11.302], [1.553, 7.498, 8.842], [9.752, 8.802, 6.075], [9.444, 0.815, 5.486], [1.853, 4.984, 5.509], [0.786, 6.16, 12.546], [0.058, 5.266, 9.91], [5.186, 8.304, 11.885], [-0.012, 7.52, 12.03], [2.175, 6.568, 13.183], [8.468, 0.947, 14.632], [5.662, 2.506, 10.122], [0.121, 3.906, 9.079], [8.699, 10.322, 7.953], [7.555, 8.318, 9.28], [6.469, 5.422, 10.492], [7.623, 6.127, 12.758], [0.236, 6.583, 9.036], [1.47, 1.794, 9.67], [2.088, 3.343, 7.443], [1.01, 5.239, 11.204], [8.608, 9.605, 9.421], [4.545, 3.118, 9.144], [7.934, 3.262, 10.841], [6.594, 1.355, 12.276], [5.295, 6.881, 6.474], [4.296, 1.812, 14.076], [7.613, 1.309, 22.64], [7.285, 10.059, 20.827], [4.671, 6.554, 18.456], [7.138, 1.332, 17.128], [1.808, 4.719, 15.335], [10.054, 1.314, 22.589], [4.756, 10.065, 20.631], [8.586, 1.066, 18.589], [2.066, 4.747, 17.321], [0.922, 4.809, 21.116], [2.362, 4.807, 22.642], [4.803, 8.313, 22.589], [8.759, 6.559, 22.216], [8.841, 6.322, 16.394], [7.613, 4.809, 22.644], [2.036, 3.059, 20.828], [9.769, 3.064, 18.499], [7.429, 4.859, 16.932], [5.745, 3.054, 16.793], [5.566, 3.243, 14.669], [5.725, 1.357, 18.886], [2.363, 1.308, 22.642], [7.239, 4.416, 15.034], [0.676, 9.96, 17.009], [5.909, 7.97, 14.877], [7.285, 3.06, 20.828], [3.507, 6.558, 22.217], [3.508, 10.057, 22.216], [6.172, 4.81, 21.117], [0.918, 6.679, 16.995], [9.964, 6.604, 18.346], [9.853, 9.987, 18.514], [2.035, 10.059, 20.827], [6.031, 4.761, 18.931], [5.984, 8.239, 19.087], [1.763, 2.576, 12.294], [0.723, 4.803, 18.919], [6.17, 9.996, 17.042], [8.73, 5.003, 18.626], [3.051, 2.838, 17.462], [3.544, 8.269, 18.62], [4.699, 3.225, 18.538], [0.922, 1.309, 21.116], [8.759, 3.059, 22.217], [10.054, 4.814, 22.586], [10.008, 3.066, 20.632], [8.709, 8.296, 18.216], [7.614, 8.309, 22.641], [0.923, 8.309, 21.114], [8.758, 10.059, 22.216], [2.363, 8.307, 22.64], [10.007, 10.068, 20.63], [10.006, 6.568, 20.63], [4.838, 9.897, 18.529], [0.694, 8.316, 19.013], [8.318, 3.019, 17.137], [2.112, 8.422, 17.202], [2.035, 6.557, 20.827], [1.741, 1.292, 17.044], [6.172, 8.309, 21.116], [0.538, 3.089, 16.933], [6.172, 1.308, 21.115], [6.28, 6.574, 17.18], [7.286, 6.558, 20.83], [10.054, 8.314, 22.586], [3.214, 10.519, 17.555], [3.508, 3.058, 22.218], [4.758, 3.064, 20.633], [4.803, 4.813, 22.588], [4.804, 1.31, 22.588], [4.756, 6.567, 20.632], [9.514, 2.113, 14.319], [3.511, 4.89, 18.797], [1.734, 1.357, 15.06], [7.362, 7.053, 18.905], [0.155, 6.101, 15.349], [2.729, 8.644, 15.358], [5.978, 3.911, 12.491], [0.866, 3.209, 14.22], [8.661, 7.073, 11.575], [3.802, 6.893, 14.551], [7.011, 1.6, 15.018], [2.973, 0.32, 13.299], [8.606, 10.559, 16.024], [4.52, 4.891, 14.664], [8.507, 5.137, 13.938], [3.399, 6.461, 16.849], [0.661, 1.331, 18.928], [7.383, 8.265, 16.053]]}, "run_times": ["melt and quench of 2 cells with the learned potential PET-MAD, 64 runs (162 atoms): 2,129 to 5,358 s each on 4 vCPUs (AMD EPYC, Intel Xeon).", "r²SCAN relaxation, 128 runs (162 atoms): 332 to 5,263 s each on 16 vCPUs (AMD EPYC, Intel Xeon).", "HSE06 single point, 4 runs (162 atoms): 456 to 1,578 s each on 16 vCPUs (AMD EPYC, Intel Xeon)."]}